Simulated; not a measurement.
{"formula": "V2Ni3Pt", "space_group": "Pmm2", "property": "altermagnetism and spin splitting", "method": {"name": "r²SCAN", "program": "dft", "known_error": "Its classing of a given order agreed with a second analysis for all 137 antiferromagnets in our tests, so it is as sure as the calculated order and structure."}, "notes": ["The values leave out spin–orbit coupling."], "caution": "The crystal's structure or ground state is in some doubt; see the notes after the results.", "structure": {"cell": {"a": 2.629, "b": 3.52, "c": 7.803}, "sites": [["V", "1a", 0, 0, 0], ["V", "1d", 0.5, 0.5, 0.4752], ["Ni", "1a", 0, 0, 0.3134], ["Ni", "1a", 0, 0, 0.6315], ["Ni", "1d", 0.5, 0.5, 0.1612], ["Pt", "1d", 0.5, 0.5, 0.8195]], "relaxed_in": "r²SCAN", "starting_structure": "a calculated one from the Open Quantum Materials Database"}, "values": {"is_altermagnet": false, "largest_spin_moment_within_a_sphere_μB": 0.35}, "ground_state": {"method": "r²SCAN", "program": "dft", "energy_above_hull_meV_per_atom": 47, "magnetic_order": "antiferromagnetic", "kind_of_order_is_decided_in_this_method": false}, "notes_on_the_results": {"notes": ["In the calculated order, spins are opposed in half of the V1–V1 pairs at 2.63 Å and in half of the V2–V2 pairs at 2.63 Å. An element's sites are numbered as they come in the structure. The real crystal's pattern can be another.", "It isn't an altermagnet, since a translation takes one spin's atoms to the other's, which makes the two spins' bands the same at every k-point. None of the orders that were searched is one.", "The remaining notes are on the crystal's structure and ground state.", "The magnetic order is undecided, since the lowest states are too close to rank with confidence. DFT often gives a metal weak moments that the real one lacks, so this one's may not be real."]}}